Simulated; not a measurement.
{"formula": "HfV2", "space_group": "I4_122", "property": "magnetic moments under pressure", "method": {"name": "r²SCAN, from cells of slightly less and more volume with the shape and atoms relaxed, at 0 K", "program": "dft", "known_error": "In our tests of r²SCAN on three strongly magnetic metals, the net moment's fall with pressure was within 12% of the measured one in two of them, but three times too small in YFe₂, and in 29 crystals whose d ln m/d ln V was 1 or more, another meta-GGA found no magnetic order in half, and typically differed by a factor of two in the rest."}, "notes": ["r²SCAN can give V, Cr or Mn moments that are too large, or that the real metal lacks, and may then make it far too soft. In one test, on ten metals in which a third or more of the atoms were of those elements and had at least 1 μB, three bulk moduli were 24 to 43% below the measured ones, and the rest within 18%.", "The values leave out spin–orbit coupling.", "The remaining notes are on the crystal's structure and ground state.", "A real form can lie above another if it is made at high pressure or temperature. DFT can also misrank two forms, as r²SCAN puts rutile above anatase, and hcp Co above bcc.", "r²SCAN can give a metal moments that are too large, or that the real one lacks, and can choose the wrong order."], "caution": "The crystal's structure or ground state is in some doubt; see the notes after the results.", "values": {"log_moment_slope_with_log_volume": 3.77, "hydrostatic_bulk_modulus_GPa": 118}, "measured": ["The measured bulk modulus is 117 GPa (quoted by Keuter et al., Materials, 2020).", "Crystals usually soften as they warm, so a modulus that is measured at room temperature tends to lie below the true one at 0 K.", "Measured on HfV2 (Fd-3m): bulk modulus 117 GPa (sound velocity)."], "structure": {"cell": {"a": 5.402, "c": 6.893}, "sites": [["Hf", "4a", 0, 0, 0], ["V", "8f", 0.5085, 0.25, 0.125]], "relaxed_in": "r²SCAN", "starting_structure": "a measured one from the Crystallography Open Database"}, "ground_state": {"method": "r²SCAN", "program": "dft", "energy_above_hull_meV_per_atom": 29, "magnetic_order": "antiferromagnetic"}, "notes_on_the_results": {"notes": ["With 2% less and more volume (steps of 0.02 in ln V), and the shape and atoms relaxed, in the same magnetic order, the pressure changes by +2.41 and −2.30 GPa, which is a bulk modulus of 118 GPa. Each 1% of volume changes a by 0.42% and c by 0.16%.", "The integral of the spin density's size, which is 0.92 μB per atom, changes by −7.81% when squeezed and by +7.26% when stretched, so d ln m/d ln V is 3.77.", "The remaining notes are on the crystal's structure and ground state.", "The crystal's structure is within 0.1 Å of space group I4_1/amd.", "The crystal's relaxation began in space group Fd-3m with 6 atoms in the primitive cell, and didn't keep that symmetry.", "Another structure of this formula, one built by analogy with a form of ZrV₂, in space group P6_3/mmc, lies 8 meV per atom below the crystal.", "Against the structure on which the magnetic orders were first compared, the lowest one's relaxation strains the crystal by up to 6.9% and shifts atoms by up to 0.04 Å."]}, "run_times": {"this_property": ["r²SCAN relaxation in a fixed cell, 7 runs (12 atoms, 567 k-points, spin-polarised): from 37 s (1 step) to 69 s (2 steps) on 16 vCPUs (AMD EPYC), summing to 6.1 min."]}}